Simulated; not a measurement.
{"formula": "C6H10CuLi2O11", "space_group": "P-1", "property": "orbital make-up of the electronic states", "method": {"name": "r²SCAN+rVV10, with Löwdin's projections of the states", "program": "our DFT code", "known_error": "In our tests on 61 crystals, our DFT code and VASP agreed within 0.05 eV on a centre and 1 point on a share nine times in ten, but another choice of orbitals often changes a share by 10 to 60% of itself, and typically moves a centre by 0.1 eV, or by 0.3 for an early metal's d and 0.7 for a metal's p."}, "notes": ["Our DFT code projects the states on free atoms' orbitals, made orthogonal by Löwdin's method, and our own script averages over energy, so counts and shares are approximate.", "A shell's centre is the mean energy of the middle 80% of its filled states, over all its element's atoms, and its marks are the means around their 10% and 90% points. Its count includes its share of the bonds, so a formally empty shell has one too.", "What a shell has below the lowest energy that is counted, as in the 2s bands of N, O and F, is left out, so its count can be short.", "Energies are from the valence-band top, and states are counted down to −12 eV. A shell may have gaps between its marks, so its centre is a mean and needn't be a level. Weight in a distant band can pull a mark far out, and the centre too.", "The shares of the highest filled and the lowest empty state are means over any states that are degenerate with them. Those within 0.3 eV can differ, since a flatter band nearby can outweigh that state.", "The rest of the states lies in shells that aren't named, such as most elements' outer s, or in no orbital, as between the atoms. Most metals' empty p shells aren't projected on, so their neighbours' counts and shares take in part of that weight.", "The remaining notes are on the crystal's structure and ground state.", "r²SCAN binds monovalent Cu in oxides too weakly against divalent Cu and the metal, by about 0.1 eV for each Cu atom in our test against measurement. So it makes Cu₂O unstable against CuO and Cu, though the real one is stable.", "Without a U, the gap in r²SCAN+rVV10 of a compound with moments on an open d shell can be several times too narrow.", "r²SCAN+rVV10 can choose the wrong magnetic order, or give one to a crystal that really has none."], "caution": "The crystal's structure or ground state is in some doubt; see the notes after the results.", "values": {"filled_shells": {"Cu 3d": {"electrons_per_atom": 9.2, "centre_eV": -1.7, "lower_mark_eV": -4.2, "upper_mark_eV": -0.3}, "H 1s": {"electrons_per_atom": 0.5, "centre_eV": -6.28, "lower_mark_eV": -8.4, "upper_mark_eV": -3.4}, "C 2p": {"electrons_per_atom": 2.2, "centre_eV": -5.85, "lower_mark_eV": -8.4, "upper_mark_eV": -2.4}, "O 2p": {"electrons_per_atom": 4.8, "centre_eV": -3.84, "lower_mark_eV": -7.9, "upper_mark_eV": -1.2}}, "shares_within_0.3_eV_of_the_valence_band_top_percent": {"Cu 3d": 50, "O 2p": 45, "C 2p": 1, "the rest": 4}, "shares_within_0.3_eV_of_the_conduction_band_bottom_percent": {"Cu 3d": 64, "O 2p": 29, "C 2p": 2, "the rest": 5}, "shares_of_the_highest_filled_state_percent": {"O 2p": 64, "Cu 3d": 32, "C 2p": 1, "the rest": 3}, "shares_of_the_lowest_empty_state_percent": {"Cu 3d": 64, "O 2p": 28, "C 2p": 2, "the rest": 5}, "other_spins_edge_below_the_valence_band_top_eV": 0.01, "other_spins_edge_above_the_conduction_band_bottom_eV": 2.38, "top_and_bottom_have_opposite_spins": true}, "structure": {"cell": {"a": 6.578, "b": 8.73, "c": 10.64, "alpha": 79.41, "beta": 73.54, "gamma": 69.71}, "sites": [["Li", "2i", 0.0159, 0.3448, 0.0613], ["Li", "2i", 0.2091, -0.0013, 0.5025], ["Cu", "2i", 0.2922, 0.3244, 0.5169], ["H", "2i", 0.098, 0.0464, 0.2978], ["H", "2i", 0.1231, 0.8568, 0.3267], ["H", "2i", 0.1616, 0.7543, 0.0808], ["H", "2i", 0.1949, 0.849, 0.9368], ["H", "2i", 0.2864, 0.4673, 0.1159], ["H", "2i", 0.2611, 0.6757, 0.6028], ["H", "2i", 0.3093, 0.8042, 0.6688], ["H", "2i", 0.3203, 0.1346, 0.9145], ["H", "2i", 0.4992, 0.3713, 0.1997], ["H", "2i", 0.4589, 0.8388, 0.2186], ["C", "2i", 0.225, 0.281, 0.2709], ["C", "2i", 0.2372, 0.5626, 0.2976], ["C", "2i", 0.248, 0.3597, 0.7893], ["C", "2i", 0.3176, 0.4215, 0.2131], ["C", "2i", 0.3275, 0.0657, 0.7308], ["C", "2i", 0.3618, 0.1767, 0.8106], ["O", "2i", 0.0898, 0.9578, 0.3688], ["O", "2i", 0.1223, 0.7738, 0.9959], ["O", "2i", 0.1548, 0.2218, 0.1995], ["O", "2i", 0.1665, 0.4374, 0.8893], ["O", "2i", 0.1872, 0.7048, 0.2402], ["O", "2i", 0.2257, 0.2243, 0.3898], ["O", "2i", 0.2251, 0.5376, 0.4203], ["O", "2i", 0.2455, 0.4303, 0.6736], ["O", "2i", 0.3046, 0.9314, 0.7837], ["O", "2i", 0.3354, 0.1072, 0.6082], ["O", "2i", 0.3315, 0.761, 0.585]], "relaxed_in": "r²SCAN+rVV10", "starting_structure": "a measured one from the Crystallography Open Database"}, "ground_state": {"method": "r²SCAN+rVV10", "program": "our DFT code", "energy_above_hull_meV_per_atom": 74, "magnetic_order": "ferromagnetic", "kind_of_order_is_decided_in_this_method": false}, "notes_on_the_results": {"notes": ["The remaining notes are on the crystal's structure and ground state.", "Its volume ends 6% smaller than in the measured structure from which it began.", "The magnetic order is undecided, since the lowest states are too close to rank with confidence."]}, "run_times": {"this_property": ["Our DFT code, r²SCAN+rVV10 single point with density of states (60 atoms, 45 k-points, 420-point k-mesh for the density of states, spin-polarised): 5.3 min on 16 vCPUs (AMD EPYC)."]}}